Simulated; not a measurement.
{"formula": "Sr2Ca6Mn8O21", "space_group": "P1", "property": "plasma frequency and Fermi velocity", "method": {"name": "r²SCAN+U (U = 1.7 eV on Mn)", "program": "The DFT code and BoltzTraP2 26.3.1", "known_error": "In our tests on 28 metals, its plasma frequencies missed the measured ones by 13% in the median and were mostly too high, most of all in the magnets Fe and FeSn, at 1.7 and 2.6 times the measured."}, "notes": ["BoltzTraP2 interpolated the bands from 246 irreducible k-points. The sums over the Fermi surface are at 300 K, without spin–orbit coupling. The plasma frequency is Drude's, unscreened. All electrons are taken to have one mean free path λ, which isn't calculated. Correlations that make electrons heavier are left out.", "These figures depend on the U, and this method can leave a real Mott insulator metallic.", "These are the figures of the magnetic order that is given, and can change much with that order.", "The remaining notes are on the crystal's structure and ground state.", "r²SCAN+U can choose the wrong magnetic order, or give one to a crystal that really has none."], "caution": "The crystal's structure or ground state is in some doubt; see the notes after the results.", "values": {"plasma_frequency_eV": 1.65, "rms_fermi_velocity_1e5_m_per_s": 3.59, "resistivity_times_mean_free_path_1e-16_ohm_m2": 68.3, "lowest_plasma_frequency_eV": 1.17, "highest_plasma_frequency_eV": 2.33, "resistivity_times_mean_free_path_along_best_axis_1e-16_ohm_m2": 36.3, "resistivity_times_mean_free_path_along_worst_axis_1e-16_ohm_m2": 131, "spin_polarisation_of_current_percent": 100}, "structure": {"cell": {"a": 7.535, "b": 7.548, "c": 7.789, "alpha": 90.16, "beta": 93.13, "gamma": 90.5}, "sites": [["Sr", "1a", 0.005, 0.0012, -0.0061], ["Sr", "1a", 0.0226, 0.0093, 0.4808], ["Ca", "1a", 0.007, 0.4881, 0.4895], ["Ca", "1a", 0.4912, 0.5066, 0.9717], ["Ca", "1a", 0.4939, 0.0352, 0.9736], ["Ca", "1a", 0.5035, 0.0454, 0.4962], ["Ca", "1a", 0.4978, 0.5113, 0.4833], ["Ca", "1a", 1.0102, 0.4954, 0.9899], ["Mn", "1a", 0.2517, 0.7549, 0.7318], ["Mn", "1a", 0.259, 0.262, 0.2335], ["Mn", "1a", 0.263, 0.264, 0.7332], ["Mn", "1a", 0.283, 0.7609, 0.2431], ["Mn", "1a", 0.7274, 0.7567, 0.2286], ["Mn", "1a", 0.7483, 0.2644, 0.7399], ["Mn", "1a", 0.7552, 0.7523, 0.7519], ["Mn", "1a", 0.7616, 0.2612, 0.2419], ["O", "1a", 0.0107, 0.3008, 0.2334], ["O", "1a", 0.2024, 0.7219, 0.4692], ["O", "1a", 0.1993, 0.5028, 0.7613], ["O", "1a", 0.2991, 0.5105, 0.2041], ["O", "1a", 0.2454, 0.2377, 0.9755], ["O", "1a", 0.2515, 0.2846, 0.4888], ["O", "1a", 0.23, 0.009, 0.2557], ["O", "1a", 0.2895, 0.012, 0.7097], ["O", "1a", 0.296, 0.785, -0.0041], ["O", "1a", 0.5037, 0.7019, 0.7293], ["O", "1a", 0.5061, 0.3063, 0.7347], ["O", "1a", 0.512, 0.2257, 0.2379], ["O", "1a", 0.5336, 0.7889, 0.3568], ["O", "1a", 0.7154, 0.0074, 0.7607], ["O", "1a", 0.7818, 0.2307, 0.5027], ["O", "1a", 0.7952, 0.9981, 0.226], ["O", "1a", 0.7622, 0.2856, 0.9842], ["O", "1a", 0.7446, 0.5186, 0.2967], ["O", "1a", 0.8088, 0.5057, 0.7106], ["O", "1a", 0.7993, 0.7151, 0.0097], ["O", "1a", 1.0015, 0.8049, 0.7307]], "relaxed_in": "r²SCAN+U (U = 1.7 eV on Mn)", "starting_structure": "a calculated one from the Materials Project"}, "ground_state": {"method": "r²SCAN+U", "program": "dft", "energy_above_hull_meV_per_atom": 101, "magnetic_order": "ferromagnetic", "kind_of_order_is_decided_in_this_method": false}, "notes_on_the_results": {"notes": ["The plasma frequency is 2.33 eV along c and 1.17 across that direction, with a root mean square of 1.65.", "The resistivity times λ is 36.3 × 10⁻¹⁶ Ω m² along c, 115 at 2° from b and 131 at 2° from the normal to the bc plane, with a harmonic mean of 68.3.", "The mean plasma frequency is 1.65 eV for the majority spin and 0.00 eV for the minority spin, which add in squares. In these sums the two spins have 0.10 and 0.00 states per eV and atom. With one relaxation time, the current's spin polarisation is 100%, in favour of the majority spin.", "The remaining notes are on the crystal's structure and ground state.", "The crystal's relaxation moved far from the starting structure.", "The magnetic order is undecided, since the lowest states are too close to rank with confidence.", "The crystal comes out as a metal with its U, which suits insulators: a U favours moments, and an order of charges or orbitals that would open a gap can be missed."]}, "run_times": {"this_property": ["r²SCAN+U single point with band energies, 4 runs (37 atoms, 200 k-points, spin-polarised): from 3.5 min (bands at 85 k-points) to 8.4 min (bands at 246 k-points) on 16 vCPUs (AMD EPYC), summing to 25 min.", "BoltzTraP2, band interpolation and Boltzmann transport, 2 runs (37 atoms): 2 s (6 bands, 85 irreducible k-points) and 2 s (5 bands, 246 irreducible k-points) on 4 vCPUs (AMD EPYC).", "Together these used 6.7 vCPU-hours."]}}